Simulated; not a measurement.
{"film": "amorphous In–Ga–Sn–Zn oxide (In:Ga:Sn:Zn = 2:1:1:2)", "defect": "an oxygen vacancy", "series": "Oxygen vacancies in amorphous In–Ga–Sn–Zn oxide (In:Ga:Sn:Zn = 2:1:1:2), from site to site", "method": "Plane-wave PAW DFT in our DFT code, at the one k-point (¼, ¼, ¼) and at the film's own fixed lattice. r²SCAN found the structures, with the middle of a smooth cutoff at 330 eV in the searches and then at 540 eV. HSE06, DD-PBE0 and HISS are single points at those structures, at 510 eV. DD-PBE0 has 1/ε∞ = 0.259 of exact exchange, by the film's calculated ε∞, and HISS is a double range-separated hybrid. An even number of electrons was relaxed without spin, and then tested for a lower magnetic state in r²SCAN, but in the hybrids only at saddles with a narrow gap. \"HSE06, relaxed\" is no single point, but has each structure converged again in HSE06. At each charge DFT relaxed starting structures about the site, and for a full shell that stayed there a learned potential proposed more. The lowest form at the site was taken, which needn't be the lowest in the cell. Where hops were searched, it then settled, step by step, into any lower minimum that it reaches with its electrons kept, either over less than 0.2 eV or, if that minimum is no hop away, by a way no higher than its lowest hop. Values are for the settled form unless they say otherwise. A vacancy lies at that O site of the perfect film which is left over when all O are matched to those by the least movement, so it can move while trapped electrons stay on some of the same metals. An ionised one often settles at another site, and its main level then includes that move. Annealing, which wasn't done, would let an ionised one find lower sites and the glass close up further about it, and so raise its levels. Where no other start held two electrons, some moved metals or an O by 1 to 3 Å to make room for them, and how fast such a form arises is unknown. A formation energy has the Fermi level at the conduction edge, counts O from ½O₂ and H from ½H₂ at rest, and has Kumagai and Oba's correction for a charge's images. A level (q/q′) is the Fermi level at which those charges tie. Levels are counted from the same method's conduction edge in the perfect cell, with its atoms at rest, so a negative one is in the gap and a positive one in the band. That edge is at Γ, from a 2×2×2 mesh. Electrons that spread over more than a quarter of the atoms are the band's, and give no value. Atoms' shares and charges, lengths and harmonic wavenumbers are r²SCAN's. A free energy adds the ideal gas and three modes for each atom that comes or goes, and no other change in the film's vibrations or edges. To see whether the glass itself had relaxed, each full shell's form was undone, with any missing O put back in the best of up to 25 holes. A form one hop away wasn't, and may include such a gain. It's the end of one of the lowest few hops, and others may end lower. A metal counts as bonded to O and to H within 2.65 and 2.45 Å for In, 2.35 and 2.2 Å for Ga, 2.6 and 2.35 Å for Sn and 2.5 and 2.25 Å for Zn. A bond to O is broken or made if it passes that by 0.15 Å on both sides. Coordinates are in Å from the O, the vacant site, the H or the middle of two H.", "film's_making": "The film is modelled by 6 cubic and periodic cells of 145 atoms, with no surface and no hydrogen of their own. They're fully oxidised (In at +3, Ga at +3, Sn at +4, Zn at +2), so no cation dopes them, and they have no carriers. A learned potential cooled each from a melt, at 30 K/ps from 1,900 to 700 K, at no pressure. Its cations began mixed at random, and cells so small can't show whether they would separate. 1 more of this film's cells was dropped for beginning to crystallise. r²SCAN relaxed the cells to zero pressure, though a cube keeps a shear stress, mostly of 1 to 2 GPa, and aged them: it put a vacancy (neutral, and +2) or a proton at each O, or a hydride beside each metal atom, relaxed, undid that and relaxed again, and kept forms that were over 0.04 eV lower with no O–O or metal–metal bond. A wider search can still find lower ones. A sputtered or ALD film isn't made so, and its structure may differ.", "known_errors": "A random sample of defects was repeated, across some tens of amorphous oxides of In or Sn with various other cations. At the same structures, 34 r²SCAN levels differed in VASP by 0.03 eV, and 70 formation energies by 0.05 (root mean squares; 2 and 4% of the gap). From each method's conduction edge, 136 levels lay on average 0.53 eV higher in r²SCAN than in the RPA with G₀W₀'s edge, and 0.38 higher in HSE06 (20 and 14% of G₀W₀'s gap). DD-PBE0's and HISS's differed from the RPA's by 2 and 4% of it (root mean squares), though their gaps are 19 and 23% wider. None of those was a one-electron level, or that of a hydroxyl's own search. The following tests are of the same methods in amorphous In–Ga–Zn oxides, and not in this film. At 34 sites r²SCAN's search was repeated with twice the effort and another seed. Of their 60 forms, 49 kept their energy within 0.05 eV. Seven came out lower, by up to 0.4 eV (about 30% of r²SCAN's gap), and four higher, by up to 0.75. Forms in five compositions were relaxed again in cells eight times as large, in r²SCAN at the lower cutoff and with no new search. Some bare vacancies then gave their electrons to the band, and fell by 0.4 to 1.5 eV (30% of r²SCAN's gap or more), so the small cell can hold forms that a film wouldn't. They were all three neutral ones whose filled level lay within 0.3 eV of the conduction edge, three of 13 from there to 0.7, and seven of nine at +1 within 0.6, but none of 13 deeper forms. With electrons kept at the defect, 39 levels moved by 0.05 eV (root mean square; 4% of that gap), and 81 formation energies by 0.06, but 20 others, in which more than five atoms move over 0.5 Å, by 0.18 (15%). Where the ionised vacancy barely stays at its site, how far it settles depends on the search. ", "lab_check": "Nothing that this method gives for defects in this film has been checked against measurements. Against six measured amorphous oxides with Sn or Mg, HSE06's gaps were on average 31% too narrow, and HISS's and DD-PBE0's 12 and 15% off (root mean squares). What follows is of the same method in oxides of In, Ga and Zn alone. We found no measured thermodynamic level or formation energy of this defect in an amorphous film, so those and their trends with composition are unchecked. In crystalline ZnO, each method makes the vacancy deep, with no stable +1 charge, as is observed. Its filled level's depth there was 32% (1.0 eV) less than its absorption peak's energy in HSE06, which misses our bar of 0.8 eV, and 9 to 11% less in DD-PBE0 and HISS. With no bar set, 53 neutral vacancies' filled levels in amorphous InGaZnO₄ were compared with the mean optical depths of states in two sorts of transistor, which were put down to vacancies only by comparison with DFT. On average HSE06's were 17 and 31% too shallow, DD-PBE0's 36 and 13% too deep, and HISS's within 15%. HSE06's gap of amorphous InGaZnO₄ is 21% under measured ones, and DD-PBE0's and HISS's are 8 to 9% over.", "cell": {"atoms": "In20 Ga10 Sn10 Zn20 O85", "side_Å": 12.21, "film's_density_g/cm³": 6.36}, "site": "cell 6, site 74 (In2SnZn), an O that was chosen at random, apart from its cell's others", "that_O_in_the_perfect_film": {"its_metals_(and_how_many_O_each_has)": "Sn at 2.02 Å (6 O), In at 2.12 Å (5 O), Zn at 2.20 Å (5 O), In at 2.33 Å (5 O)", "Bader_charge_e": -1.29, "electron's_potential_energy_over_the_mean_at_O_eV": 0.37, "atoms_within_3.5_Å_xyz": "O 0.00 0.00 0.00; Sn 1.12 -1.07 1.29; In 0.44 1.22 -1.68; Zn -1.90 0.93 0.61; In -1.45 -1.28 -1.29; O -1.67 0.81 -1.72; O -2.39 -1.17 0.55; O 0.31 -2.81 0.51; O 0.37 -1.77 -2.24; O -0.96 1.89 2.03; O 2.65 -1.28 -0.11; O 1.67 0.50 2.44; O 2.29 1.94 -0.66; O -0.41 -1.35 2.82; In 2.39 -1.07 -2.22"}, "cell's_gap_eV": {"r²SCAN": 0.88, "HSE06": 1.97, "DD-PBE0": 2.75, "HISS": 2.88, "HSE06, relaxed": 2.05}, "calculated_static_permittivity_in_the_correction": 14.9, "charges": [{"charge": "+2", "starting_structures": "28, of which 27 went to another place or bonding", "has_settled_at_another_O_site": {"its_metals_(and_how_many_O_each_has)": "Zn at 1.95 Å (4 O), In at 2.11 Å (5 O), In at 2.14 Å (5 O), In at 2.45 Å (6 O)", "Bader_charge_e": -1.29, "electron's_potential_energy_over_the_mean_at_O_eV": 0.12}, "from_the_chosen_site_Å": 2.87, "film's_change": {"furthest_move": "O by 1.65 Å", "move_over_0.5_Å": "4 O", "bonds_broken": "1 In–O and 1 Zn–O", "bonds_made": "3 In–O, 1 Sn–O and 2 Zn–O"}, "atoms_within_3.5_Å_xyz": "O 0.13 1.13 1.16; Zn 0.09 -1.74 0.84; O -1.65 -1.13 -0.20; O 0.43 0.45 -2.10; In 2.05 0.79 0.15; In -1.98 0.76 0.67; In -1.42 -0.62 -2.28; O -0.04 -1.12 2.66; O 0.12 -2.15 -2.18; O 1.75 -2.56 0.20; In 0.13 3.13 0.30; O 1.71 2.50 -1.00; Ga 1.67 -1.19 -2.45; O 3.01 -0.41 -1.24; O 2.42 0.38 2.22; O -2.71 1.25 -1.46", "formation_energy_eV": {"r²SCAN": 1.95, "HSE06": 2.21, "DD-PBE0": 2.92, "HISS": 3.38, "HSE06, relaxed": 2.28}, "of_which_the_images'_correction_in_r²SCAN_eV": 0.41, "formation_energy_at_the_chosen_site,_before_it_settles_eV": {"r²SCAN": 2.22, "HSE06": 2.59, "DD-PBE0": 3.31, "HISS": 3.92, "HSE06, relaxed": 2.67}}, {"charge": "+1", "starting_structures": "4, of which 3 gave electrons to the conduction band", "trapped_electrons": {"of_the_highest_filled_level": "In with 4 O has 21% (and gains 0.37 e), Sn with 5 O has 11% (and gains 0.29 e)", "closest_of_those_metals": "In–Sn at 3.05 Å, against 3.82 in the perfect film"}, "film's_change": {"furthest_move": "In by 1.42 Å", "move_over_0.5_Å": "1 In, 2 O and 1 Zn", "bonds_broken": "2 In–O", "bonds_made": "3 In–O and 2 Zn–O"}, "trapped_electrons'_Kohn–Sham_level_eV": {"r²SCAN": -0.6, "HSE06": -1.16, "DD-PBE0": -1.89, "HISS": -1.78, "HSE06, relaxed": -1.18}, "formation_energy_eV": {"r²SCAN": 3.06, "HSE06": 3.07, "DD-PBE0": 3.44, "HISS": 3.85, "HSE06, relaxed": 3.12}, "of_which_the_images'_correction_in_r²SCAN_eV": 0.13}, {"charge": "0", "starting_structures": "34, of which 13 gave electrons to the conduction band", "trapped_electrons": {"of_the_highest_filled_level": "In with 4 O has 20% (and gains 0.63 e), Sn with 5 O has 12% (and gains 0.47 e)", "closest_of_those_metals": "In–Sn at 2.80 Å, against 3.82 in the perfect film"}, "film's_change": {"furthest_move": "In by 1.49 Å", "move_over_0.5_Å": "1 In, 1 O and 1 Zn", "bonds_broken": "1 In–O", "bonds_made": "2 In–O and 2 Zn–O"}, "atoms_within_3.5_Å_xyz": "In 0.23 1.07 -0.19; Sn 1.20 -1.14 1.24; O -1.74 0.83 -1.28; O 0.28 -1.57 -2.04; O -0.82 1.78 1.70; In -1.74 -1.25 -1.54; O -2.37 -1.22 0.49; Zn -2.50 0.97 0.70; O 2.66 -1.25 -0.25; O 0.40 -2.89 0.50; O 1.73 0.48 2.43; O 2.31 1.86 -0.70; O -0.37 -1.40 2.78; O -0.07 3.00 -1.11; In 2.24 -0.72 -2.32", "trapped_electrons'_Kohn–Sham_level_eV": {"r²SCAN": -0.54, "HSE06": -1.12, "DD-PBE0": -1.84, "HISS": -1.67, "HSE06, relaxed": -1.2}, "formation_energy_eV": {"r²SCAN": 2.82, "HSE06": 2.56, "DD-PBE0": 2.59, "HISS": 2.97, "HSE06, relaxed": 2.55}}], "level_(+2/0)_from_the_conduction_edge_eV": {"r²SCAN": 0.43, "HSE06": 0.18, "DD-PBE0": -0.16, "HISS": -0.21, "HSE06, relaxed": 0.14}, "stable_charge_at_the_conduction_edge,_before_any_hop": {"r²SCAN": "+2", "HSE06": "+2", "DD-PBE0": "0", "HISS": "0", "HSE06, relaxed": "+2"}, "those_methods_agree_on_it": false, "levels_with_every_charge_at_the_chosen_site_eV": {"(+2/0)": {"r²SCAN": 0.3, "HSE06": -0.02, "DD-PBE0": -0.36, "HISS": -0.47, "HSE06, relaxed": -0.06}, "(+2/+1)": {"r²SCAN": 0.85, "HSE06": 0.48, "DD-PBE0": 0.13, "HISS": -0.06, "HSE06, relaxed": 0.45}, "(+1/0)": {"r²SCAN": -0.25, "HSE06": -0.51, "DD-PBE0": -0.85, "HISS": -0.88, "HSE06, relaxed": -0.57}}, "correlation_energy_U_there,_the_second_electron's_level_less_the_first's_eV": {"r²SCAN": -1.1, "HSE06": -0.99, "DD-PBE0": -0.98, "HISS": -0.82, "HSE06, relaxed": -1.02}, "notes": ["At charge +1, in r²SCAN, the highest filled level lies over the conduction edge or within 0.6 eV of it, so in a larger cell the band may take its electrons.", "At charge +1, the program warns of unconfirmed_state in HSE06, DD-PBE0, HISS and relaxed HSE06.", "At charge 0, the film doesn't go back once the defect is undone, but in r²SCAN stays 0.39 eV over where it began."], "note_on_the_runs": "A run of rough relaxations has up to four, with the time of all and the steps of the longest.", "run_times": ["rough r²SCAN relaxations of a search, in our DFT code, 43 runs (144 to 145 atoms): 64 to 1,684 s each on 4 vCPUs (AMD EPYC, Intel Xeon).", "relaxations with a learned potential, and not DFT, 2 runs (144 atoms): 5 to 7 s each on one shared H100.", "r²SCAN relaxation and single point, in our DFT code, 6 runs (144 to 145 atoms): 121 to 1,786 s each on 8 vCPUs (AMD EPYC, Intel Xeon).", "single points in HSE06, DD-PBE0, HISS, with the search for lower states, in our DFT code, 5 runs (144 to 145 atoms): 39 to 150 s each on one H100.", "HSE06 relaxation and single point, in our DFT code, 5 runs (144 to 145 atoms): 24 to 69 s each on one H100.", "the molecule O₂ in each method, in our DFT code (2 atoms): 82 s on one H200.", "r²SCAN force constants by finite differences, in our DFT code (145 atoms): 464 s on 8 vCPUs (Intel Xeon).", "single points in r²SCAN, HSE06, DD-PBE0, HISS, with the search for lower states, in our DFT code (145 atoms): 96 s on one H100.", "single points in HSE06, with the search for lower states, in our DFT code (145 atoms): 41 s on one H100."]}